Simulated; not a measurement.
{"formula": "TlCuAsO4", "space_group": "C2/c", "property": "effective masses", "method": {"name": "r²SCAN without spin–orbit coupling or phonons, as the bare bands' conductivity masses, averaged over each edge's carriers at 300 K", "program": "The DFT code and BoltzTraP2 26.3.1", "known_error": "We have no test on magnets or on bands as narrow as its electrons' and holes', whose masses depend strongly on the functional, and whose real carriers often hop as small polarons."}, "notes": ["A carrier's mass is the harmonic mean over directions.", "The distance to the next band is the least at one k-point, among the states within 0.1 eV of the edge.", "The moments are held in their order, which a real crystal may have lost at 300 K. Another order, even of nearly the same energy, can halve or double a heavy mass.", "Values are capped at 50 mₑ. A heavier mass is only rough, and the interpolation's noise can make it far too light.", "Coordinates of k are in the reciprocal axes of the conventional cell.", "The remaining notes are on the crystal's structure and ground state.", "r²SCAN can choose the wrong magnetic order, or give one to a crystal that really has none."], "caution": "Some of these results are doubtful; see the notes after them.", "structure": {"cell": {"a": 6.904, "b": 7.112, "c": 18.327, "beta": 93.1}, "sites": [["Tl", "8f", -0.0004, 0.2029, 0.0624], ["Cu", "8f", 0.249, 0.0768, 0.7496], ["As", "8f", 0.0227, 0.3266, 0.8543], ["O", "8f", 0.1087, 0.1271, 0.6592], ["O", "8f", 0.1088, 0.473, 0.1602], ["O", "8f", 0.131, 0.3323, 0.9374], ["O", "8f", 0.1949, 0.3266, 0.7881]], "relaxed_in": "r²SCAN", "starting_structure": "a calculated one from the Materials Project"}, "values": {"electron_mass_mₑ": 7.5, "electron_masses_by_direction_mₑ": {"along b": 2.9, "normal to the bc plane": 19, "along c": "over 50"}, "electron_density_of_states_mass_mₑ": 9.8, "effective_density_of_conduction_states_at_300_K_per_cm3": 7.7e+20, "conduction_bottom_at": "zone-boundary point k = (0.5, 0.5, 0)", "distance_to_the_next_conduction_band_of_its_spin_eV": 0.0, "hole_mass_mₑ": 4.4, "hole_masses_by_direction_mₑ": {"at 8° from [101]": 3.4, "along b": 3.7, "at 26° from a": 9.1}, "hole_density_of_states_mass_mₑ": 7.8, "effective_density_of_valence_states_at_300_K_per_cm3": 5.4e+20, "valence_top_at": "near k = (0.22, 0.32, −0.28)", "distance_to_the_next_valence_band_of_its_spin_eV": 0.0}, "ground_state": {"method": "r²SCAN", "program": "dft", "energy_above_hull_meV_per_atom": 0, "magnetic_order": "antiferromagnetic"}, "notes_on_the_results": {"notes": ["Electrons, whose edge lies at the zone-boundary point k = (0.5, 0.5, 0): 2.91 mₑ along b, 19.1 normal to the bc plane and 260 along c, with a harmonic mean of 7.51. Their density-of-states mass, with all bands and valleys, is 9.80 mₑ. At the edge's own wavevector, the next band of its spin lies 0.14 eV higher. Among the states within 0.1 eV of the edge, that vertical distance falls to zero.", "HSE06 puts the valence top near k = (0, 0.33, 0.5), so the holes' masses may differ from these.", "The gap of these bands, 1.62 eV, is well under HSE06's, 3.38, but HSE06 can overstate the gaps of such compounds, so either may be the nearer.", "The remaining notes are on the crystal's structure and ground state.", "Without a U, the gap in r²SCAN of a compound with moments on an open d shell can be several times too narrow."]}, "run_times": {"this_property": ["r²SCAN single point with band energies, 7 runs (28 atoms, 100 k-points, spin-polarised): from 44 s (bands at 1 k-point) to 4.5 min (bands at 320 k-points) on 16 vCPUs (AMD EPYC), summing to 20 min.", "BoltzTraP2, band interpolation and Boltzmann transport (28 atoms, 12 bands, 689 irreducible k-points): 25 s on 4 vCPUs (Intel Xeon).", "Together these used 5.4 vCPU-hours."]}}